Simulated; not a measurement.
{"formula": "Li2SO4·H2O", "space_group": "P2_1", "property": "Bader charges", "method": {"name": "r²SCAN, with Bader's analysis of the density", "program": "our DFT code", "known_error": "In our tests on over 100 crystals, our DFT code's and VASP's mean charges of an element differed by 0.01 e in the median, and by about 0.3 e at most, in perchlorates, where our DFT code's match a calculation with all the electrons."}, "notes": ["Sites are numbered by element in the order of the structure's list, and are given only where an element's atoms differ by 0.05 e or more.", "A Bader charge is not an oxidation state: in a salt it's usually smaller, and in an alloy it also counts how the atoms share the space.", "Our own script averages the atoms' charges, and gives any maximum of the density on a bond between two like atoms of a non-metal or metalloid to those atoms.", "The remaining notes are on the crystal's structure and ground state.", "The gap in r²SCAN is typically 20 to 30% too narrow, by our tests."], "values": {"mean_charges_e": {"Li": 0.91, "H": 0.63, "S": 4.1, "O": -1.44}, "charges_of_unlike_sites_e": {"O1": -1.48, "O2": -1.48, "O3": -1.48, "O4": -1.27, "O5": -1.46}, "mean_basin_volumes_Å3": {"Li": 3.1, "H": 2.0, "S": 3.5, "O": 17.7}}, "structure": {"cell": {"a": 5.457, "b": 4.822, "c": 8.134, "beta": 107.04}, "sites": [["Li", "2a", 0.0593, 0, 0.3953], ["Li", "2a", 0.1958, 0.51, 0.0067], ["H", "2a", 0.4714, 0.8897, 0.3152], ["H", "2a", 0.4926, 0.633, 0.5489], ["S", "2a", 0.2088, 0.0125, 0.7918], ["O", "2a", 0.0649, 0.1243, 0.6209], ["O", "2a", 0.1025, 0.1336, 0.9241], ["O", "2a", 0.1759, 0.707, 0.7899], ["O", "2a", 0.4136, 0.9631, 0.4088], ["O", "2a", 0.481, 0.0868, 0.8289]], "relaxed_in": "r²SCAN", "starting_structure": "a measured one from the Crystallography Open Database"}, "ground_state": {"method": "r²SCAN", "program": "our DFT code", "energy_above_hull_meV_per_atom": 0, "magnetic_order": "none"}, "run_times": {"this_property": ["Our DFT code, r²SCAN single point with Bader charges (20 atoms, 192 k-points): 8 s on 16 vCPUs (AMD EPYC)."]}}